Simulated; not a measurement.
{"formula": "Pd3ScO6", "space_group": "Cmmm", "property": "electric field gradients and quadrupole couplings", "method": {"name": "r²SCAN", "program": "dft", "known_error": "In our tests on 74 crystals, none a known magnet or with a U, 83 quadrupole couplings lay typically 10% from the measured ones, but small ones can be far off, and in four salts with nearly degenerate d orbitals Fe's Mössbauer splittings were mostly 1.6 to 3 times too large."}, "notes": ["The gradients are for atoms at rest. Vzz is the tensor's principal value of largest size. A coupling is the size of eQVzz/h, for the isotope's tabulated quadrupole moment Q (Stone, IAEA, INDC(NDS)-0833, 2021). A site's number counts its element's sites in the structure's order.", "The gradients are those of the magnetic state, whose order, uneven filling of the orbitals or slight distortion can give a site a gradient or an asymmetry that the structure's symmetry forbids. Where it makes a site's atoms differ, the largest is given. An NQR line leaves out the hyperfine field of that order, which would split it.", "The remaining notes are on the crystal's structure and ground state.", "Without a U, r²SCAN can turn an insulating oxide or halide with moments into a metal.", "r²SCAN can give a metal moments that are too large, or that the real one lacks, and can choose the wrong order."], "caution": "Some of these results are doubtful; see the notes after them.", "values": {"sites": {"Pd1": {"Vzz_1e21_V_per_m2": null}, "Pd2": {"Vzz_1e21_V_per_m2": null}, "Sc": {"Vzz_1e21_V_per_m2": 2.8, "asymmetry": 0.78, "Vzz_axis": "along a", "isotope": "45Sc", "quadrupole_coupling_size_MHz": 14.9, "highest_NQR_line_MHz": 2.99}, "O1": {"Vzz_1e21_V_per_m2": -10.6, "asymmetry": 0.65, "isotope": "17O", "quadrupole_coupling_size_MHz": 6.59, "highest_NQR_line_MHz": 1.85}, "O2": {"Vzz_1e21_V_per_m2": -9.35, "asymmetry": 0.57, "isotope": "17O", "quadrupole_coupling_size_MHz": 5.79, "highest_NQR_line_MHz": 1.64}}}, "structure": {"cell": {"a": 6.932, "b": 9.877, "c": 3.325}, "sites": [["Pd", "2a", 0, 0, 0], ["Pd", "4f", 0.25, 0.25, 0.5], ["Sc", "2b", 0.5, 0, 0], ["O", "4j", 0, 0.3561, 0.5], ["O", "8p", 0.2166, 0.1269, 0]], "relaxed_in": "r²SCAN", "starting_structure": "a calculated one from the Alexandria database"}, "ground_state": {"method": "r²SCAN", "program": "dft", "energy_above_hull_meV_per_atom": 41, "magnetic_order": "antiferromagnetic", "kind_of_order_is_decided_in_this_method": false}, "notes_on_the_results": {"notes": ["In 10²¹ V/m², Vzz comes out as +3.33 (asymmetry 0.10) at Pd1 and +6.09 (asymmetry 0.66) at Pd2. That isn't given as a value, since it's what is left of large parts that cancel, on which our codes have disagreed.", "At O1 and O2, a coarser mesh of k-points may change the gradient by up to a quarter, or by 0.04 × 10²¹ V/m² where it is small.", "The remaining notes are on the crystal's structure and ground state.", "The magnetic order is undecided, since the lowest states are too close to rank with confidence."]}, "run_times": {"this_property": ["r²SCAN single point with electric field gradients, 2 runs (10 atoms, spin-polarised): 62 s (1,620 k-points) and 2.1 min (3,456 k-points) on 16 vCPUs (AMD EPYC)."]}}